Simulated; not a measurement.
{"formula": "SrHf2F11", "space_group": "Ibam", "property": "relaxed structure and formation energy", "method": {"name": "r²SCAN", "program": "dft", "known_error": "On oxides and halides in our tests, it missed measured formation enthalpies by 0.07 eV per atom and volumes by 1% on average. Its competing phases and elements may have used any of our builds. Put on one zero, their energies agreed within 0.13 meV per atom in nine of ten, but about one magnetic run in fifty ended in another state."}, "notes": ["A learned potential took the relaxation's first steps, and DFT finished it. No distortion of lower symmetry was looked for, except any that an order of spins or orbitals brings, so the crystal may be unstable against one.", "The values with spin–orbit coupling rest on a further run, with no atom moved and the spins started along c. All the others leave it out.", "The hull is built from a list of measured and predicted phases of these elements, in the same method. Most of those were relaxed by a learned potential and then loosely by DFT, which in a few left the potential's cell as it was.", "In our tests the cohesive energies of 22 transition metals missed by 0.4 eV per atom on average, and a compound carries its elements' errors in proportion.", "The states at the Fermi level are averaged over about 0.1 eV.", "A label such as F1 counts that element's sites, in the structure's order.", "The formation energy is relative to fcc Sr (ferromagnetic in r²SCAN, unlike the real metal; the moments lower that metal by about 8 meV per Sr atom), hcp Hf and F₂ molecules.", "Our list of phases has no other structure of this formula, so none was compared.", "r²SCAN can give a metal moments that are too large, or that the real one lacks, and can choose the wrong order."], "caution": "Some of these results are doubtful; see the notes after them.", "structure": {"cell": {"a": 7.792, "b": 10.262, "c": 11.291}, "sites": [["Sr", "4a", 0, 0, 0.25], ["Hf", "8j", 0.1317, 0.3214, 0], ["F", "4d", 0.5, 0, 0], ["F", "8j", 0.1312, 0.718, 0], ["F", "16k", 0.1021, 0.1887, 0.1304], ["F", "16k", 0.2421, 0.0805, 0.374]], "relaxed_in": "r²SCAN", "before_relaxation": {"source": "a calculated one from the Alexandria database", "space_group": "Ibam", "cell": {"a": 7.872, "b": 10.268, "c": 11.431}, "sites": [["Sr", "4a", 0, 0, 0.25], ["Hf", "8j", 0.1322, 0.3204, 0], ["F", "4d", 0.5, 0, 0], ["F", "8j", 0.1289, 0.7195, 0], ["F", "16k", 0.1052, 0.1887, 0.13], ["F", "16k", 0.2436, 0.0798, 0.3749]]}}, "values": {"formation_energy_eV_per_atom": -3.756, "energy_above_hull_meV_per_atom": 94, "cohesive_energy_eV_per_atom": 5.48, "band_gap_eV": 0.0, "states_at_fermi_level_per_eV_per_atom": 0.77, "unenhanced_sommerfeld_coefficient_mJ_per_K2_per_mol_of_atoms": 1.81, "density_g_per_cm3": 4.81, "volume_Å3_per_atom": 16.12, "magnetic_order": "ferromagnetic", "kind_of_order_is_decided_in_this_method": false, "net_moment_μB_per_formula_unit": 1.0, "formation_energy_with_spin_orbit_eV_per_atom": -3.753, "band_gap_with_spin_orbit_eV": 0.0, "states_at_fermi_level_with_spin_orbit_per_eV_per_atom": 0.77, "dimensions_of_bonding": 3, "is_polar": false, "nearest_neighbours_Å": {"Hf–F": 2.0, "Sr–F": 2.49}, "neighbours": {"Sr": "8 F at 2.49 Å [SrF₈ square antiprism]", "Hf": "7 F at 2.00 to 2.13 Å", "F1": "2 Hf at 2.10 Å (180° apart)", "F2": "2 Hf at 2.09 and 2.13 Å (161° apart)", "F3": "1 Hf at 2.02 Å and 1 Sr at 2.49 Å", "F4": "1 Hf at 2.00 Å and 1 Sr at 2.49 Å"}, "lowest_mixture_of_other_formulas": [{"formula": "SrHfF6", "space_group": "Cmme", "share_of_atoms": 0.571, "formation_energy_eV_per_atom": -4.184, "structure_is_from": "OQMD"}, {"formula": "HfF4", "space_group": "P4_2/m", "share_of_atoms": 0.357, "formation_energy_eV_per_atom": -4.076, "structure_is_by_analogy": true}, {"formula": "F2", "space_group": "C2/c", "share_of_atoms": 0.071, "formation_energy_eV_per_atom": -0.048, "structure_is_from": "the Materials Project"}], "energy_above_that_mixture_meV_per_atom": 94}, "notes_on_the_results": {"notes": ["Through its 8 F, Sr shares corners with 8 Hf. Through its 7 F, Hf shares corners with 4 Sr and 3 Hf.", "The HfF₄ in the mixture lies 6 meV per atom below a measured form, which is in space group C2/c (COD 1539700).", "The magnetic order is undecided, since a rougher run with opposed spins, which are slight within the atomic spheres, ended near or below parallel spins and wasn't followed up.", "Its Fermi level lies about 0.1 eV below a gap of about 7.5 eV, with 2 holes between them for every 28 atoms. The crystal's carriers and moments are those of holes in its anions' p bands. A functional without exact exchange spreads such holes too far, and so can a hybrid on the same symmetric structure. A real crystal would probably trap them, on single anions or in bonds between two, and not be a magnetic metal."]}, "run_times": {"relaxation_and_ground_state": ["The learned potential PET-MAD, first guess at the structure, which DFT may not use (28 atoms): 10 s on 4 vCPUs (AMD EPYC).", "r²SCAN single point (28 atoms, 3×3×3 k-mesh, spin-polarised): 25 s on 4 vCPUs (AMD EPYC).", "r²SCAN single point, 9 runs: from 7 s (28 atoms, 72 k-points, light settings) to 56 s (28 atoms, 256 k-points, spin-polarised) on 16 vCPUs (AMD EPYC), summing to 3.4 min.", "r²SCAN relaxation, 2 runs (28 atoms, 96 k-points): 21 s (5 steps) and 43 s (spin-polarised, 7 steps) on 16 vCPUs (AMD EPYC).", "r²SCAN single point with band energies, 2 runs (28 atoms, 256 k-points, spin-polarised): 37 s (bands at 18 k-points) and 68 s (bands at 107 k-points) on 16 vCPUs (AMD EPYC).", "r²SCAN single point with density of states (28 atoms, 45 k-points, 360-point k-mesh for the density of states, spin-polarised): 38 s on 16 vCPUs (AMD EPYC).", "r²SCAN+SOC single point with density of states (28 atoms, 45 k-points, 360-point k-mesh for the density of states): 1.9 min on 16 vCPUs (AMD EPYC).", "Together these used 2.4 vCPU-hours."]}}